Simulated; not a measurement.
{"formula": "NaVSi2O6", "space_group": "C2/c", "property": "effective masses", "method": {"name": "r²SCAN+U without spin–orbit coupling or phonons, as the bare bands' conductivity masses, averaged over each edge's carriers at 300 K", "program": "The DFT code and BoltzTraP2 26.3.1"}, "notes": ["A carrier's mass is the harmonic mean over directions.", "The distance to the next band is the least at one k-point, among the states within 0.1 eV of the edge.", "The moments are held in their order, which a real crystal may have lost at 300 K. Another order, even of nearly the same energy, can halve or double a heavy mass.", "Values are capped at 50 mₑ. A heavier mass is only rough, and the interpolation's noise can make it far too light.", "These masses can depend strongly on the U, and with the same U two codes differed by a quarter in one of our tests. Real carriers in such a crystal may hop as small polarons, which are left out.", "Coordinates of k are in the reciprocal axes of the conventional cell.", "The remaining notes are on the crystal's structure and ground state.", "In our tests on oxides, the gap in r²SCAN with a U missed measured ones by 0.5 eV on average, and was about as often too wide as too narrow.", "r²SCAN+U can choose the wrong magnetic order, or give one to a crystal that really has none."], "caution": "Some of these results are doubtful; see the notes after them.", "values": {"electron_mass_mₑ": 32, "electron_masses_by_direction_mₑ": {"at 4° from a": 21, "along b": 28, "at 4° from the normal to the ab plane": "over 50"}, "electron_density_of_states_mass_mₑ": 17, "effective_density_of_conduction_states_at_300_K_per_cm3": 1.8e+21, "conduction_bottom_at": "zone-boundary point k = (1, 0, 0)", "distance_to_the_next_conduction_band_of_its_spin_eV": 1.21, "hole_mass_mₑ": 19, "hole_masses_by_direction_mₑ": {"along c": 7.5, "along b": "over 50", "normal to the bc plane": "over 50"}, "hole_density_of_states_mass_mₑ": 20, "effective_density_of_valence_states_at_300_K_per_cm3": 2.3e+21, "valence_top_at": "zone-boundary point k = (0.5, 0.5, 0)", "distance_to_the_next_valence_band_of_its_spin_eV": 0.01}, "structure": {"cell": {"a": 9.657, "b": 8.72, "c": 5.303, "beta": 106.69}, "sites": [["Na", "4e", 0, 0.199, 0.25], ["V", "4e", 0, 0.5935, 0.25], ["Si", "8f", 0.2078, 0.091, 0.7581], ["O", "8f", 0.1165, 0.4189, 0.1479], ["O", "8f", 0.1372, 0.2573, 0.6904], ["O", "8f", 0.1475, 0.01, 0.9852]], "relaxed_in": "r²SCAN+U (U = 1 eV on V)", "starting_structure": "a measured one from the Crystallography Open Database"}, "ground_state": {"method": "r²SCAN+U", "program": "dft", "energy_above_hull_meV_per_atom": 0, "magnetic_order": "antiferromagnetic"}, "notes_on_the_results": {"notes": ["Electrons, whose edge lies at the zone-boundary point k = (1, 0, 0): 21.3 mₑ at 4° from a, 27.5 along b and 94 at 4° from the normal to the ab plane, with a harmonic mean of 32.0. Their density-of-states mass, with all bands and valleys, is 17.0 mₑ. At the edge's own wavevector, the next band of its spin lies 1.24 eV higher. Among the states within 0.1 eV of the edge, that vertical distance falls to about 1.21 eV.", "The valence band comes within 0.02 eV of its top at the zone-boundary point k = (1, 0, 0) too.", "Holes, whose edge lies at the zone-boundary point k = (0.5, 0.5, 0): 7.52 mₑ along c, 64 along b and 79 normal to the bc plane, with a harmonic mean of 18.6. Their band comes within 0.02 eV of that edge at the zone-boundary point k = (1, 0, 0), where the gap counts as direct. Their density-of-states mass, with all bands and valleys, is 20.3 mₑ. At the edge's own wavevector, the next band of its spin lies 0.18 eV lower. Among the states within 0.1 eV of the edge, that vertical distance falls to about 0.01 eV.", "The gap of these bands, 1.77 eV, is well under HSE06's, 3.36, but HSE06 can overstate the gaps of such compounds, so either may be the nearer."], "on_the_method": {"known_error": "We have no test on magnets or on bands as narrow as its electrons' and holes', whose masses depend strongly on the functional and the U, and whose real carriers often hop as small polarons."}}, "run_times": {"this_property": ["r²SCAN+U single point with band energies, 5 runs (20 atoms, 175 k-points, spin-polarised): from 23 s (bands at 1 k-point) to 71 s (bands at 320 k-points) on 16 vCPUs (AMD EPYC), summing to 4.1 min.", "BoltzTraP2, band interpolation and Boltzmann transport (20 atoms, 6 bands, 189 irreducible k-points): 4 s on 4 vCPUs (AMD EPYC).", "Together these used 66 vCPU-minutes."]}}